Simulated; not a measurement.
{"material": "amorphous Ti₄₅Ni₃₂Ta₂₃", "family": "amorphous metals", "design": {"base": "Ti", "second": "Ta", "second_percent": 23, "third": "Ni", "third_percent": 32, "fourth": null, "fourth_percent": 0}, "nominal_atomic_percent": {"Ni": 32.0, "Ta": 23.0, "Ti": 45.0}, "method": "The learned potential PET-MAD-S 1.6 cooled 6 melts of about 100 atoms (starting temperature 2000 to 2100 K) at 16 K/ps, with its pressure corrected to DFT's, to 45% of their starting temperature, and then to 300 K in a few ps. r²SCAN then relaxed each glass's atoms and volume at 0 K. So fast a quench leaves more disorder than a real glass has, and the composition may really crystallise or unmix. VASP then calculated the cells in r²SCAN at one k-point, without spin. A cell counts as relaxed if no force is over 0.15 eV/Å. For the moduli, our DFT code relaxed the atoms of each cell further, to a tolerance of 0.01 eV/Å, in r²SCAN at one k-point, at VASP's volume and with spin treated as in VASP. In the cells that gave moduli, atoms moved by up to 0.85 Å, so some of the moduli are of a slightly different structure from the other values'. Our DFT code then relaxed the atoms again under each of six strains, at ±1%. A cell gives no moduli if an atom then moves by over 0.15 Å. The cells that stay elastic may be stiffer than the others. One k-point is coarse for a metal, so a finer mesh could move the moduli either way. The moduli are Voigt's averages, an upper bound. Neighbours are counted within the mean of their solid-angle shells, and their means are over the atoms. The mean bond length averages each kind of bond's median. The formation energy is from the elements' crystals and molecules, whose runs had their own cutoff and k-meshes, with no correction.", "check_against_measurements": {"summary": "Against measurements on amorphous metals, this method's mean error, and its root-mean-square error in a change, were: density 3% high and 9% (31 cases); Young's modulus 9% low and 17% (58 cases, and 2 with no value). Over amorphous materials of all sorts, they were 1% high and 2% for 50 bond lengths, and 1% high and 13% for 53 coordination numbers. No formation energy or thermal conductivity was compared. Magnetisations were compared almost only for alloys rich in Fe, Co and Ni. The spins start parallel, so a dilute alloy can keep a moment here and really be no ferromagnet, as Co₄₅Y₅₅ did, with 0.12 T. Moduli for which DFT relaxed the atoms under strain, as here, weren't compared with measurements. In those that were, a learned potential proposed how the atoms shift, which relaxes them less fully, and so gives stiffer values. So this record's method is probably further below measured moduli, on average, than that comparison shows.", "properties": {"density": {"bar": "missed, with an error in a change of 9%, against a bar of 5.5% and 80% for predicting no change", "least_change_taken_as_resolved": "10%"}, "Young's modulus": {"bar": "unchecked", "least_change_taken_as_resolved": "22%"}}}, "density_g_per_cm3": {"mean": 8.97, "standard_error": 0.021, "cells": 6}, "youngs_modulus_gpa": {"mean": 102.451, "standard_error": 3.543, "cells": 4}, "mean_coordination": {"mean": 12.523, "standard_error": 0.026, "cells": 6}, "mean_bond_length_angstrom": {"mean": 2.795, "standard_error": 0.002, "cells": 6}, "formation_energy_ev_per_atom": {"mean": -0.121, "standard_error": 0.003, "cells": 6}, "reuss_lower_bound_on_youngs_modulus_gpa": 98.526, "neighbours": {"Ni": {"Ni": {"number": 2.729, "median_distance_angstrom": 2.581}, "Ta": {"number": 2.495, "median_distance_angstrom": 2.72}, "Ti": {"number": 5.953, "median_distance_angstrom": 2.624}}, "Ta": {"Ni": {"number": 3.471, "median_distance_angstrom": 2.72}, "Ta": {"number": 3.435, "median_distance_angstrom": 2.932}, "Ti": {"number": 6.42, "median_distance_angstrom": 2.951}}, "Ti": {"Ni": {"number": 4.233, "median_distance_angstrom": 2.624}, "Ta": {"number": 3.281, "median_distance_angstrom": 2.951}, "Ti": {"number": 5.556, "median_distance_angstrom": 2.951}}}, "notes_on_the_results": {"remarks": ["Cell 1 gave no elastic constants. An atom moved by over 0.15 Å under a strain of 1%, which doesn't count as elastic.", "Cell 3 gave no elastic constants. An atom moved by over 0.15 Å under a strain of 1%, which doesn't count as elastic."]}, "run_times": ["tight r²SCAN relaxation in our DFT code, 6 runs (97 to 103 atoms): 53 to 169 s each on 16 vCPUs (AMD EPYC).", "r²SCAN relaxations in our DFT code at a strain of each sign, 27 runs (97 to 103 atoms): 99 to 265 s each on 16 vCPUs (AMD EPYC, Intel Xeon)."]}